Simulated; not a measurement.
{"film": "RhAl", "face": "RhAl(110)", "precursor": "RhCp(CO)2", "co_reactants": ["AlCl3", "H2"], "abbreviations": {"CpH": "cyclopentadiene, C5H6", "Cp": "cyclopentadienyl, C5H5"}, "about": "A calculated cycle of thermal atomic layer deposition (ALD), in growth on one face of the film itself, so it says nothing of nucleation on another material. Its values are calculated, and use a measurement only where they say so. The precursor and the process may never have been tried, and volatility wasn't calculated. * marks an adsorbed species, (g) a gas and (s) a solid. Formulas show which atoms are joined, and no multiple bonds.", "caveat": "In rev-vdW-DF2's tests of this slab with Cl, CO and an adatom, a finer k-mesh than the energies' moved an energy of adsorption by up to 0.04 eV (2.3%), a wider cell (where the site was the same) by 0.009 eV (0.5%), and more held layers by 0.06 eV (3.7%), where the percentages are of those energies' mean size.", "series": ["Thermal ALD on RhAl(110) with AlCl3 and then H2, in which the metal's precursor changes", "Thermal ALD on RhAl(110) from RhCp(CO)2, in which the co-reactant changes", "Thermal ALD from RhCp(CO)2 and AlCl3 and then H2, in which the film or its face changes"], "conditions": "RhCp(CO)2 at 10 Pa for 2 s, then AlCl3 at 100 Pa for 10 s, then H2 at 100 Pa for 10 s, each followed by 5 s in vacuum. Single AlCl3 units are in equilibrium with larger molecules, which are taken to land as such units with no barrier.", "method": {"slab": "The slab was cut from the crystal at rev-vdW-DF2's lattice (a = 2.990 Å), and is 6.4 Å thick, with its lowest 50% of atoms held and Al and Rh outermost. In rev-vdW-DF2 it had the lowest surface energy of 8 endings of 5 low-index faces that aren't polar, each in its smallest cell, at chemical potentials midway between those of the film's equilibria with its two neighbouring solids.", "dft": "Plane-wave PAW DFT in our DFT code. Each adsorbed fragment and each step was calculated alone on a slab about 11 to 14 Å wide. Learned potentials proposed poses and paths, and rev-vdW-DF2 gave the structures and the adsorbates' harmonic vibrations. r²SCAN+rVV10, optB88-vdW and RPBE are single points on those. optB88-vdW is close kin to rev-vdW-DF2, so their agreement shows little. RPBE has no dispersion, and can leave a molecule unbound on those structures, which acts as a false barrier to its landing, so its kinetics means little for bulky precursors.", "network": "The steps were listed by rule: the loss of each ligand, the scissions of small fragments, chosen transfers of H and of ligands, and the ways to volatile products. A step outside that list may be faster. A metal complex or silane that any of our cycles doses is taken only in the pose in which it lands, even where a step makes it on the face. Some have a form that is lower by 0.2 to about 2 eV, so such a step can be far too slow. A larger ligand breaks down only by the one or two routes that a rough search with the learned potential PET-MAD found easiest, and takes H in one order. That choice matters: for one Ru precursor, adding other cycles' carbon fragments cut the growth 7 to 600 times, and the precursor's own deposition thousands of times. The co-reactant by itself runs on all this cycle's steps, which depend on the precursor's ligands, so its own deposit, and whether growth counts as self-limited, can differ greatly between cycles on one face.", "rates": "Harmonic transition-state theory, on the adsorbates' own modes less a saddle's lowest, with those under 50 cm⁻¹ raised to that, and ideal gases with their full entropy. There's no tunnelling, and equivalent paths count once. Diffusion and a molecule's landing in its adsorbed state are assumed to have no barrier. An atom joins or leaves a solid, with no barrier, as a bare adatom. On a flat face a lone one usually lies well above the solid, so the last ligand may leave more easily at a real step or island. A metal atom can also do so with one of the face's O, as at a kink, and in a further run with one halogen. Either can give etching, which may or may not be real. Where DFT's layers of a compound film's own elements, or of Al or Zn, gather into islands, atoms also pass straight between those and the solids, which can speed etching as well as growth, though a step's values are a lone adatom's. Other atoms first have to leave theirs.", "simulation": "Our own mean-field rate equations, with 15 sites a nm² and nothing fitted to measurements, ran from the clean face for up to 100 cycles. Residues can go on building up for thousands, so even a growth that isn't marked as still changing may later fall, or stop. By-products never return, one with a metal, Si or B but no C or H leaves no faster than its vapour pressure in that functional allows (where it isn't also a reactant, and the calculated solids and 100 Pa of O2 can make it up; RPBE's is often many powers of ten above the others', and can give false etching), and the face keeps its structure. In a cycle, residues stay on top and block the face, and a solid that their chemical potentials favour is only noted. The precursor was also run by itself, on the steps that all its cycles on this face share, and once more with its metal's carbides, nitrides, oxides and phosphides free to grow and one atomic layer of the film within reach. Any carbon of its own can also become graphite, with no barrier, in a third such run, and in no other. In those three its own O, and its N except on a nitride, are crowded as its other fragments are. No other solid has a surface of its own, so the model can miss the growth of an oxide that ends a real window. The cycles ended sooner only where they repeated exactly, or were very slow to integrate. Any others are marked as still changing if their deposit varied by over 5% plus 0.005 atoms a nm² in the last 30, unless they swing. A swing's mean can depend on the time steps. The metal and each calculated compound of the film's two elements can grow, with no barrier to nucleation or to mixing, though a bare metal atom reaches a compound only through its pure solid, and one atomic layer of the earlier film can react in each cycle, or in the whole of a reactant's run by itself. Many windows rest on that depth. Bare foreign adatoms that are under 1e-20 a site name no solid, unless the face also holds islands of them, or bare carbon chains. A gas whose solids weren't calculated is assumed to have another halide's vapour pressure: RhCl3 takes RhI3's. In rev-vdW-DF2 at 300 °C, 37 pairs of one metal's like chlorides, bromides and iodides, of which at least one was under 100 Pa, differed by a mean 0.8 powers of ten (6% of the free energy of vaporisation), and Mo's and Rh's fluorides by up to 4.", "crowding": "A fragment's binding weakens as in DFT's layers of it, or of one with the same two or more atoms other than H, and steeply beyond the densest, which a small cell can make too sharp for a large ligand. Any other, and NH3, is raised by the layer's spreading pressure times its van der Waals footprint, and if it's volatile by at most its binding. Any attraction in DFT's layers is left out, unless single atoms gather into islands. A gas with a calculated vapour pressure counts as volatile above 1e-4 Pa, a sharp switch that can itself start or stop the growth. Only this cycle's own layers lend their curves, so another cycle on this face may crowd the same fragment differently. A molecule that may lie on top of the layer takes almost no room, so one that evaporates slowly can pile up past a layer. A metal complex's saddle is raised as its reactants are, and any other by the mean of its two sides. There are no hydrogen bonds between unlike species, so NH3 and H2O are hindered too much. In 5678 of our rev-vdW-DF2 calculations of a fragment or a saddle in a layer of another, made after this rule was chosen, the mean rise was 0.52 eV, and 0.80 eV by this rule, whose mean error was 0.50 eV (77% of the rises' mean size). 40% of those layers were of O, CO, Cl or F, and 75% on pure metals. A full layer can jam, since a step's products need their whole size in it, which can give a false lack of growth. Growth can be very sensitive to those sizes: making one residue 7% smaller cut one cycle's a hundredfold, and giving fragments that differ only in H their own sizes, in place of one, moved some onsets by over 200 K, in several functionals alike. The model also assumes that H crowds only H, that bare metal atoms crowd only each other, that a co-reactant's own O, N, halogen, Si, B, Al or Zn species crowd only each other (but for O beside a halide or oxide precursor), and that all the rest crowd each other. In DFT's layers those groups do crowd each other. The assumption stands in for a real layer's defects and for reactions on top of it, so the groups' amounts can add up to more than a real face holds. One further run has a single group. Where a layer was calculated in two cells, and its lone fragment binds more strongly in the wider one than in the narrower, that gain is left out, as is any smaller repulsion."}, "checks_against_measurements": ["This model missed our pass mark against published processes (70% of each outcome right, and temperatures within 50 K, better than guessing their median and 75% in order). So did an earlier version, whose cases guided its changes. It ran at its own doses, on flat faces, and is fitted to no case, but wasn't built blind to any. Growth counted, self-limited or not, at any temperature that the paper tried, unless one foreign solid stayed favoured. The figures are rev-vdW-DF2's. Its new cases are too few for a pass. Of 6 processes that grew the metal, it grew it in 3, but all of those are just old cases with one more dose. In 6 that grew an oxide or a nitride, it grew no metal, but nothing else either. For 7 precursors, its temperatures of decomposition were a mean 219 K from the published ones (42% of the absolute temperature; +162 K with its sign), or 120 K (23%; +40 K) if their carbon can become graphite, against 85 K for guessing their median. Many of the published ones are only upper bounds, and one is disputed. On the old cases, which are no test of the changes, it grew the metal in 19 of the 24 that did (RPBE in 4, and rev-vdW-DF2 in 2 if every adsorbate crowds every other), and wrongly in 3 of the 11 that didn't. It was off by 78 K (16%; +58 K) in 18 lowest reported temperatures of growth, against 47 K for guessing, and by 267 K (50%; +255 K) in 8 of decomposition, or 126 K (24%; +37 K) with graphite, against 86 K. Temperatures outside 50 to 650 °C count as those ends, and without graphite 9 of the 15 precursors didn't decompose below 650 °C. Most of the processes that grew the metal burn the ligands of Ru, Rh or Ir, and none confirms the model's growth from a chloride, or of a silicide or an aluminide.", "Against the tabulated enthalpies of 26 whole reactions of 12 precursors (halides, carbonyls and RuO₄), for each molecule of precursor, the mean absolute error was 1.57 eV (47% of the mean size) in rev-vdW-DF2, 1.59 (47%) in r²SCAN+rVV10, 1.94 (57%) in optB88-vdW and 1.76 (52%) in RPBE. Every one was too far uphill in every method, so the methods' spread doesn't show this error. VASP repeated three of them in all but RPBE, and was a further 0.05 to 0.36 eV uphill (2% to 13% of the error). In rev-vdW-DF2, 93 differences between them of over 0.3 eV (5.1 on average) were 15% off, and 95% had the right sign. So rev-vdW-DF2 missed our pass mark (0.5 eV and 15%). For 3 that burn two precursors' ligands, the mean absolute error was 5.53 eV (8.9% of the mean size) in rev-vdW-DF2, 4.46 (7.1%) in r²SCAN+rVV10, 5.67 (9.1%) in optB88-vdW and 4.88 (7.8%) in RPBE. So rev-vdW-DF2 missed our pass mark (the same).", "Against 15 barriers of small molecules on Ru, Rh, Ir and NiAl, derived from measurements (three are those of functionals that match molecular beams, one of them RPBE), the mean absolute error was 0.41 eV (46% of the mean size) in rev-vdW-DF2, 0.50 (55%) in r²SCAN+rVV10, 0.35 (39%) in optB88-vdW and 0.16 (18%) in RPBE. On average rev-vdW-DF2 put the 7 from the gas 0.56 eV (77%) too low, the 5 splittings on the surface 0.29 eV (31%) too low and the 3 recombinations 0.28 eV (22%) too high. In rev-vdW-DF2, 29 differences between them of over 0.2 eV (0.87 on average) were 58% off, and 86% had the right sign. So rev-vdW-DF2 missed our pass mark (0.2 eV and 25%, with differences under 50% off and 85% right in sign). RPBE met it. Trends between faces are barely tested. No measured case had a halogen, a precursor or a large ligand, or was on Mo or a silicide.", "Against 9 binding energies of H, O and small molecules on Ru, Rh and Ir, derived from measurements, the mean absolute error was 0.33 eV (29% of the mean size) in rev-vdW-DF2, 0.49 (43%) in r²SCAN+rVV10, 0.33 (29%) in optB88-vdW and 0.29 (25%) in RPBE. In rev-vdW-DF2, all of them were too strong. RPBE's error is mostly that of NH₃ and two alkanes, which it binds too weakly or not at all. In rev-vdW-DF2, 7 differences between them of over 0.2 eV (0.61 on average) were 25% off, and 100% had the right sign. So rev-vdW-DF2 missed our pass mark (0.2 eV and 25%, with differences under 50% off and 85% right in sign). Trends between faces are barely tested. No measured case had a halogen, a precursor or a large ligand, or was on Mo or a compound."], "this_network": {"fragments": 90, "steps": {"with a saddle": 120, "with no saddle on their lowest proposed path": 4, "with an estimated top": 1, "dropped, since a fragment of theirs falls apart by itself": 1}, "layers": 16}, "how_steps_are_given": "Each functional's list is the reaction energy and the barrier (electronic, in eV), and log10 of the rate constant per second at 200, 300 and 400 °C. All are for the bare face, and count from reactants that lie apart, so crowding changes them. A rate is the constant times each reactant's coverage, and a landing's is for one site at its dose's pressure. The bonds and the prefactor are rev-vdW-DF2's, and the prefactor goes with the electronic barrier at 300 °C. The lists of fastest steps rank only scissions, chosen transfers and desorption, and not additions or most other reverse steps, which may be faster.", "cycle": {"simulation": "rev-vdW-DF2's at 250 °C", "outcome": "self-limited growth, off the film's composition", "its last cycle's balance for each Rh atom, to two figures, without traces but with side reactions, which an endless supply of gas can make huge": "RhCp(CO)2(g) + 0.13 [AlCl3]2(g) + 0.12 AlCl3(g) + 1.1 H2(g) → 0.39 RhAl(s) + 0.61 Rh(s) + 0.96 CpH(g) + 2 CO(g) + 1.1 HCl(g)", "route": "One closed route along that cycle's net flows, for one unit of Rh. Others run beside it, so its net reaction needn't be the balance. On balance this route takes up no AlCl3.", "net": {"reaction": "RhCp(CO)2(g) + 1/2 H2(g) → Rh(s) + CpH(g) + 2 CO(g)", "electronic energy, and free energy at 200, 300 and 400 °C with each gas at 1 bar, in eV": {"rev-vdW-DF2": [1.35, 0.25, 0.03, -0.18], "r²SCAN+rVV10": [1.46, 0.37, 0.15, -0.07], "optB88-vdW": [1.27, 0.17, -0.05, -0.26], "RPBE": [1.35, 0.25, 0.03, -0.18]}, "agreement": "The functionals disagree on the sign at 300 °C, where they differ by up to 0.20 eV.", "by_other_methods": {"about": "Enthalpy at 298 K, partly from measurement. The gases and the solid's free atoms are in each method, in Gaussians, with rev-vdW-DF2's vibrations. The atoms condense by their elements' measured enthalpies of sublimation (CRC Handbook, 2000), and a compound forms from its elements in rev-vdW-DF2. It has no spin–orbit coupling, whose lowering of a heavy atom would put deposition further downhill. No rate or simulation uses it. Against the tabulated enthalpies of 12 reductions of gaseous halides and oxides by H₂, the mean absolute error was 0.46 eV (20% of the mean size) in ωB97M-V, 0.55 (23%) in ωB97M(2) and 0.35 (15%) in CCSD(T). So ωB97M-V missed our pass mark (0.5 eV and 15%). On the 26 reactions by which the slabs' methods were checked, the mean absolute error was 0.72 eV (21% of the mean size) in ωB97M-V, 0.85 (25%) in ωB97M(2) and 0.32 (9.4%) in CCSD(T). On the 3 that burn ligands, the mean absolute error was 1.68 eV (2.7% of the mean size) in ωB97M-V, 1.68 (2.7%) in ωB97M(2) and 0.32 (2.1%) in CCSD(T) (on the 1 that gave a value). No scored case had Rh or Ir.", "enthalpy_at_25_°C_eV": {"CCSD(T)": 0.73, "ωB97M-V": 0.26, "ωB97M(2)": 1.03}}}, "doses": [{"dose": "RhCp(CO)2", "sum": "RhCp(CO)2(g) → Rh(s) + cyclo[CCCHCHCH]* + 2 CO(g) + H2(g)", "steps": [{"step": "RhCp(CO)2(g) → RhCp(CO)2*", "rev-vdW-DF2": [-2.64, 0.0, 3.7, 3.7, 3.7], "r²SCAN+rVV10": [-2.98, 0.0, 3.7, 3.7, 3.7], "optB88-vdW": [-2.59, 0.0, 3.7, 3.7, 3.7], "RPBE": [-1.05, 0.0, 3.7, 3.7, 3.7]}, {"step": "RhCp(CO)2* → RhCp(CO)* + CO*", "rev-vdW-DF2": [-0.67, 0.26, 10.2, 10.7, 11.0], "r²SCAN+rVV10": [-0.73, 0.23, 10.5, 10.9, 11.2], "optB88-vdW": [-0.7, 0.23, 10.4, 10.9, 11.2], "RPBE": [-0.8, 0.17, 11.1, 11.4, 11.7], "bonds_at_the_saddle": "Rh–C 3.04 Å", "log10_prefactor": 12.9}, {"step": "RhCp(CO)* → Rh(Cp)* + CO*", "rev-vdW-DF2": [-0.04, 0.5, 7.8, 8.7, 9.3], "r²SCAN+rVV10": [-0.06, 0.51, 7.6, 8.5, 9.2], "optB88-vdW": [-0.05, 0.51, 7.6, 8.6, 9.2], "RPBE": [-0.23, 0.5, 7.7, 8.6, 9.3], "bonds_at_the_saddle": "Rh–C 2.92 Å", "log10_prefactor": 13.1}, {"step": "Rh(Cp)* → Rh(cyclo[CCHCHCHCH])* + H*", "rev-vdW-DF2": [0.7, 1.34, -0.3, 1.9, 3.5], "r²SCAN+rVV10": [0.66, 1.36, -0.5, 1.8, 3.4], "optB88-vdW": [0.84, 1.47, -1.7, 0.8, 2.5], "RPBE": [1.01, 1.65, -3.5, -0.7, 1.2], "bonds_at_the_saddle": "C–H 1.64 Å", "log10_prefactor": 13.7}, {"step": "Rh(cyclo[CCHCHCHCH])* → Rh* + cyclo[CCHCHCHCH]*", "rev-vdW-DF2": [0.59, 0.68, 6.0, 7.2, 8.0], "r²SCAN+rVV10": [0.71, 0.74, 5.3, 6.6, 7.6], "optB88-vdW": [0.45, 0.59, 6.8, 7.9, 8.7], "RPBE": [0.68, 0.72, 5.5, 6.8, 7.7], "bonds_at_the_saddle": "Rh–C 2.71 Å", "log10_prefactor": 13.1}, {"step": "cyclo[CCHCHCHCH]* → cyclo[CCCHCHCH]* + H*", "rev-vdW-DF2": [-0.15, 0.58, 8.2, 9.1, 9.8], "r²SCAN+rVV10": [-0.29, 0.52, 8.9, 9.7, 10.3], "optB88-vdW": [-0.07, 0.65, 7.5, 8.5, 9.3], "RPBE": [-0.25, 0.49, 9.2, 10.0, 10.5], "bonds_at_the_saddle": "C–H 1.59 Å", "log10_prefactor": 14.2}, {"step": "CO* → CO(g)", "times": "2", "rev-vdW-DF2": [1.88, 1.88, -3.6, -0.3, 2.0], "r²SCAN+rVV10": [2.06, 2.06, -5.5, -1.9, 0.7], "optB88-vdW": [1.81, 1.81, -2.9, 0.3, 2.5], "RPBE": [1.52, 1.52, 0.2, 2.9, 4.7], "log10_prefactor": 16.3}, {"step": "2 H* → H2*", "rev-vdW-DF2": [0.47, 0.48, 7.8, 8.9, 9.7], "r²SCAN+rVV10": [0.49, 0.49, 7.6, 8.8, 9.6], "optB88-vdW": [0.45, 0.48, 8.0, 9.1, 9.9], "RPBE": [0.43, 0.45, 8.3, 9.3, 10.0], "bonds_at_the_saddle": "H–H 1.18 Å", "log10_prefactor": 13.2}, {"step": "H2* → H2(g)", "rev-vdW-DF2": [0.52, 0.52, 9.4, 10.3, 10.9], "r²SCAN+rVV10": [0.71, 0.71, 7.3, 8.5, 9.4], "optB88-vdW": [0.41, 0.41, 10.5, 11.2, 11.6], "RPBE": [0.3, 0.3, 11.7, 12.1, 12.5], "log10_prefactor": 14.8}, {"step": "Rh* → Rh(s)", "reaction_energy_eV": {"rev-vdW-DF2": -1.04, "r²SCAN+rVV10": -1.07, "optB88-vdW": -0.93, "RPBE": -0.76}}]}, {"dose": "H2", "sum": "cyclo[CCCHCHCH]* + 3/2 H2(g) → CpH(g)", "steps": [{"step": "H2(g) → H2*", "times": "3/2", "rev-vdW-DF2": [-0.52, 0.0, 5.8, 5.7, 5.7], "r²SCAN+rVV10": [-0.71, 0.0, 5.8, 5.7, 5.7], "optB88-vdW": [-0.41, 0.0, 5.8, 5.7, 5.7], "RPBE": [-0.3, 0.0, 5.8, 5.7, 5.7]}, {"step": "H2* → 2 H*", "times": "3/2", "rev-vdW-DF2": [-0.47, 0.01, 13.0, 13.1, 13.1], "r²SCAN+rVV10": [-0.49, 0.0, 13.0, 13.1, 13.1], "optB88-vdW": [-0.45, 0.03, 13.0, 13.1, 13.1], "RPBE": [-0.43, 0.02, 13.0, 13.1, 13.1], "bonds_at_the_saddle": "H–H 1.18 Å", "log10_prefactor": 13.2}, {"step": "cyclo[CCCHCHCH]* + H* → cyclo[CCHCHCHCH]*", "rev-vdW-DF2": [0.15, 0.74, 4.5, 6.0, 7.0], "r²SCAN+rVV10": [0.29, 0.8, 3.8, 5.4, 6.5], "optB88-vdW": [0.07, 0.72, 4.7, 6.1, 7.1], "RPBE": [0.25, 0.74, 4.5, 5.9, 6.9], "bonds_at_the_saddle": "C–H 1.59 Å", "log10_prefactor": 12.4}, {"step": "cyclo[CCHCHCHCH]* + H* → (Cp)*", "rev-vdW-DF2": [-0.45, 0.52, 7.6, 8.6, 9.3], "r²SCAN+rVV10": [-0.47, 0.51, 7.7, 8.7, 9.4], "optB88-vdW": [-0.44, 0.57, 7.1, 8.2, 9.0], "RPBE": [-0.54, 0.42, 8.7, 9.5, 10.1], "bonds_at_the_saddle": "C–H 1.75 Å", "log10_prefactor": 13.2}, {"step": "(Cp)* + H* → CpH*", "rev-vdW-DF2": [-0.06, 0.87, 3.2, 4.8, 5.9], "r²SCAN+rVV10": [-0.06, 0.89, 2.9, 4.6, 5.7], "optB88-vdW": [-0.05, 0.92, 2.6, 4.3, 5.5], "RPBE": [-0.08, 0.93, 2.5, 4.2, 5.4], "bonds_at_the_saddle": "C–H 1.58 Å", "log10_prefactor": 12.4}, {"step": "CpH* → CpH(g)", "rev-vdW-DF2": [1.68, 1.68, 0.9, 3.9, 6.0], "r²SCAN+rVV10": [1.94, 1.94, -1.8, 1.6, 4.0], "optB88-vdW": [1.51, 1.51, 2.7, 5.4, 7.2], "RPBE": [0.42, 0.42, 13.0, 13.1, 13.1], "log10_prefactor": 18.7}]}]}, "competing_reactions": {"fastest_steps_of_each_reactant_and_ligand": {"RhCp(CO)2*": [{"step": "RhCp(CO)2* → Rh(CO)2* + (Cp)*", "note": "Its lowest proposed path had no saddle. Any further barrier is the height of a pose on that path over the lowest one.", "rev-vdW-DF2": [-0.41, 0.0, 13.0, 13.1, 13.1], "r²SCAN+rVV10": [-0.38, 0.0, 13.0, 13.1, 13.1], "optB88-vdW": [-0.38, 0.0, 13.0, 13.1, 13.1], "RPBE": [-0.19, 0.22, 12.1, 12.5, 12.8], "log10_prefactor": 13.1}, {"step": "RhCp(CO)2* → RhCp(CO)* + CO*", "values": "as above"}, {"step": "RhCp(CO)2* → Rh(cyclo[CCHCHCHCH])(CO)2* + H*", "rev-vdW-DF2": [-0.09, 0.75, 6.2, 7.4, 8.2], "r²SCAN+rVV10": [-0.18, 0.72, 6.5, 7.6, 8.4], "optB88-vdW": [0.01, 0.88, 4.8, 6.2, 7.2], "RPBE": [0.45, 1.03, 3.3, 4.9, 6.1], "bonds_at_the_saddle": "C–H 1.57 Å", "log10_prefactor": 13.9}, {"step": "RhCp(CO)2* → RhCp(CO)2(g)", "rev-vdW-DF2": [2.64, 2.64, -9.0, -4.2, -0.9], "r²SCAN+rVV10": [2.98, 2.98, -12.6, -7.2, -3.5], "optB88-vdW": [2.59, 2.59, -8.5, -3.8, -0.5], "RPBE": [1.05, 1.05, 7.9, 9.8, 11.0], "log10_prefactor": 19.0}], "AlCl3*": [{"step": "AlCl3* → AlCl2* + Cl*", "rev-vdW-DF2": [-0.16, 0.0, 12.9, 12.9, 12.8], "r²SCAN+rVV10": [-0.18, 0.0, 13.0, 13.1, 13.1], "optB88-vdW": [-0.12, 0.02, 12.5, 12.5, 12.6], "RPBE": [-0.13, 0.06, 12.2, 12.3, 12.3], "bonds_at_the_saddle": "Al–Cl 2.92 Å", "log10_prefactor": 12.9}, {"step": "AlCl3* → AlCl3(g)", "rev-vdW-DF2": [1.94, 1.94, -3.5, -0.1, 2.3], "r²SCAN+rVV10": [2.15, 2.15, -5.7, -1.9, 0.7], "optB88-vdW": [1.94, 1.94, -3.5, -0.1, 2.2], "RPBE": [0.94, 0.94, 7.1, 8.6, 9.7], "log10_prefactor": 16.9}], "H2*": [{"step": "H2* → 2 H*", "values": "as above"}, {"step": "H2* → H2(g)", "values": "as above"}], "(Cp)*": [{"step": "(Cp)* → cyclo[CCHCHCHCH]* + H*", "rev-vdW-DF2": [0.45, 0.97, 4.0, 5.6, 6.7], "r²SCAN+rVV10": [0.47, 0.98, 3.9, 5.5, 6.7], "optB88-vdW": [0.44, 1.0, 3.7, 5.3, 6.5], "RPBE": [0.54, 0.96, 4.2, 5.7, 6.9], "bonds_at_the_saddle": "C–H 1.75 Å", "log10_prefactor": 14.2}, {"step": "(Cp)* → CHCHCHCHCH*", "rev-vdW-DF2": [0.97, 1.66, -4.2, -1.2, 0.8], "r²SCAN+rVV10": [0.92, 1.71, -4.8, -1.7, 0.5], "optB88-vdW": [0.94, 1.7, -4.7, -1.6, 0.5], "RPBE": [1.18, 1.75, -5.2, -2.1, 0.1], "bonds_at_the_saddle": "C–C 2.14 Å", "log10_prefactor": 13.3}], "CO*": [{"step": "CO* → CO(g)", "values": "as above"}, {"step": "CO* → C* + O*", "rev-vdW-DF2": [1.41, 2.69, -16.0, -11.1, -7.7], "r²SCAN+rVV10": [1.41, 2.88, -17.9, -12.7, -9.0], "optB88-vdW": [1.26, 2.67, -15.8, -10.9, -7.5], "RPBE": [1.98, 3.08, -20.1, -14.5, -10.6], "bonds_at_the_saddle": "C–O 1.78 Å", "log10_prefactor": 12.6}]}, "the_precursor_alone": {"about": "One dose and purge of the precursor on the clean face at 400 °C, in rev-vdW-DF2's simulation.", "gases_given_off_less_taken_up_per_nm2": {"CO(g)": 8.0, "H2(g)": 4.5, "RhCp(CO)2(g)": -4.0}, "left_on_each_nm2": {"cyclo[CCCHCHCH]*": 2.8, "CCHCHCC*": 1.1, "Rh*": 0.51}, "one_of_its_routes": "RhCp(CO)2(g) → Rh(s) + cyclo[CCCHCHCH]* + 2 CO(g) + H2(g)", "steps": [{"step": "RhCp(CO)2(g) → RhCp(CO)2*", "values": "as above"}, {"step": "RhCp(CO)2* → Rh(CO)2* + (Cp)*", "values": "as above"}, {"step": "(Cp)* → cyclo[CCHCHCHCH]* + H*", "values": "as above"}, {"step": "cyclo[CCHCHCHCH]* → cyclo[CCCHCHCH]* + H*", "values": "as above"}, {"step": "Rh(CO)2* → Rh(CO)* + CO*", "rev-vdW-DF2": [0.37, 0.65, 6.3, 7.5, 8.4], "r²SCAN+rVV10": [0.34, 0.61, 6.8, 8.0, 8.8], "optB88-vdW": [0.32, 0.63, 6.5, 7.7, 8.5], "RPBE": [0.16, 0.62, 6.7, 7.8, 8.6], "bonds_at_the_saddle": "Rh–C 2.63 Å", "log10_prefactor": 13.3}, {"step": "Rh(CO)* → Rh* + CO*", "rev-vdW-DF2": [0.17, 0.42, 8.1, 8.8, 9.4], "r²SCAN+rVV10": [0.16, 0.38, 8.6, 9.2, 9.7], "optB88-vdW": [0.18, 0.46, 7.7, 8.5, 9.1], "RPBE": [0.15, 0.56, 6.6, 7.6, 8.4], "bonds_at_the_saddle": "Rh–C 2.50 Å", "log10_prefactor": 12.6}, {"step": "CO* → CO(g)", "times": "2", "values": "as above"}, {"step": "2 H* → H2*", "values": "as above"}, {"step": "H2* → H2(g)", "values": "as above"}, {"step": "Rh* → Rh(s)", "values": "as above"}]}, "by_thermodynamics": {"about": "Each reactant's most favourable overall reaction by itself or with the film, whatever its rate, among the calculated solids and this network's gases, by rev-vdW-DF2's free energy at 300 °C.", "RhCp(CO)2": {"reaction": "4/3 RhAl(s) + RhCp(CO)2(g) → 2/3 Al2O3(s) + 7/3 Rh(s) + 23/4 C(s) + 5/4 CH4(g)", "electronic energy, and free energy at 200, 300 and 400 °C with each gas at 1 bar, in eV": {"rev-vdW-DF2": [-7.49, -6.91, -6.79, -6.66], "r²SCAN+rVV10": [-7.96, -7.38, -7.26, -7.13], "optB88-vdW": [-7.91, -7.33, -7.21, -7.09], "RPBE": [-4.88, -4.3, -4.18, -4.06]}, "agreement": "The functionals agree on the sign at 300 °C, where they differ by up to 3.08 eV, or 48% of its mean size."}, "AlCl3": {"reaction": "AlCl3(g) → 1/2 [AlCl3]2(g)", "electronic energy, and free energy at 200, 300 and 400 °C with each gas at 1 bar, in eV": {"rev-vdW-DF2": [-0.63, -0.22, -0.14, -0.06], "r²SCAN+rVV10": [-0.72, -0.3, -0.23, -0.15], "optB88-vdW": [-0.65, -0.24, -0.16, -0.08], "RPBE": [-0.46, -0.05, 0.03, 0.11]}, "agreement": "The functionals disagree on the sign at 300 °C, where they differ by up to 0.26 eV, or 186% of its mean size."}, "H2": "none"}, "decomposition_in_the_gas": {"method": "Single points in Gaussian bases in our DFT code, on PBE0-D3(BJ) structures, for the single steps that a search with the learned potential OrbMol-v2 found likeliest. Saddles have transition-state theory's rates, and bonds that break without one a ceiling, from rejoining at every collision. The rates are for 10 Pa of the vapour in 100 Pa of N2, and are forward ones alone, so less is lost where the products rejoin. Surfaces, chains and routes of several steps aren't counted, and can be far faster. Against 5 measured rates of silanes' and aluminium alkyls' eliminations at high pressure, the rates were off by a mean factor of 18.1 in ωB97M-V, 19.8 in PBE0-D3(BJ) and 86.0 in r²SCAN-D4. As free-energy barriers, in ωB97M-V, 8 differences between them of over 0.2 eV (0.68 on average) were 29% off, and 100% had the right sign. So ωB97M-V missed our pass mark (tenfold, with differences under 50% off and 85% right in sign). No transition metal's rate was checked, nor the slowing at low pressure. These rates aren't in the simulation.", "RhCp(CO)2": {"fastest_at_400_°C": "RhCp(CO)2 → RhCp(CO) + CO", "log10 of a ceiling on the calculated channels' forward rate per second at 200, 300 and 400 °C": {"ωB97M-V": [-5.1, -1.1, 1.8], "PBE0-D3(BJ)": [-8.3, -3.7, -0.5], "r²SCAN-D4": [-9.8, -5.0, -1.6], "ωB97M(2)": [-7.9, -3.4, -0.2], "CCSD(T)": [-7.0, -2.6, 0.5]}}, "AlCl3": {"fastest_at_400_°C": "AlCl3 → AlCl2 + Cl", "log10 of a ceiling on the calculated channels' forward rate per second at 200, 300 and 400 °C": {"ωB97M-V": [-40.4, -30.4, -24.0], "PBE0-D3(BJ)": [-38.6, -28.8, -22.6], "r²SCAN-D4": [-38.8, -29.1, -22.9], "ωB97M(2)": [-39.3, -29.6, -23.4], "CCSD(T)": [-39.3, -29.6, -23.4]}, "notes_on_the_results": {"doubts": ["The splitting of Al2Cl6 isn't counted as decomposition. In ωB97M-V, 0.134% of the formula units in 10 Pa are single AlCl3 at 100 °C, and 99.8% at 400 °C. The total lacks their reactions with each other, and the oligomers' own channels."]}}, "H2": {"fastest_at_400_°C": "H2 → 2 H", "log10 of a ceiling on the calculated channels' forward rate per second at 200, 300 and 400 °C": {"ωB97M-V": [-39.8, -31.6, -25.8], "PBE0-D3(BJ)": [-38.0, -30.1, -24.5], "r²SCAN-D4": [-39.4, -31.3, -25.6], "ωB97M(2)": [-39.8, -31.6, -25.8], "CCSD(T)": [-40.2, -31.9, -26.1]}}}}, "simulated_growth": {"about": "Simulated every 25 °C. Growth is the metal's atoms a nm² in the last cycle, and counts from 0.15. It's unlimited, as in chemical vapour deposition, if it's over 30 or if a dose of the precursor by itself still deposits over a quarter as much after 200 to 1,900 s of it, on the shared steps, which lack any traps or routes that this cycle's add. That deposit may then still be changing, by tenfold or more. What one reactant deposits otherwise is named at about that share, and etching is a net loss of the metal. Such rates assume an endless supply of gas. Self-limited growth needn't be saturated, since the cycle may clear the residues that stop a reactant by itself. A window is where growth is self-limited, the metal's share of the deposit is within 9 at.% of the film's, the precursor doesn't go on depositing with its residues, and no foreign solid is named. One is named only if it's favoured at the end of every dose (in unlimited growth, of the precursor's), among the elements and the incomplete set of compounds, nearly all binary, that were calculated. The face also has to hold over one atom a nm² of each of its foreign elements, even if only in whole ligands, so a solid may be favoured within a window too. Of several, the one that gains most for each of its atoms is named, though another may be more stable. Where the cycles swing, and no solid passes that test in all of them, one that passes it in over half of them is named. All four functionals put every checked deposition from a halide, a carbonyl or RuO4 too far uphill, by about half of its enthalpy's mean size, so a lack of growth, or etching, may be false even where they agree.", "doubt": "The precursor's carbon has no sink in the model's main runs, so any that stays shuts the face, and limits the growth by assumption. A lack of deposition by the precursor alone, or a window's upper end, is therefore no sign that it's stable. In the other limit, if its carbon can also become graphite with no barrier, which may be too easy, the precursor alone first goes on depositing at 475 °C in rev-vdW-DF2. Only bare C atoms and chains become graphite, so any other fragments can jam the face, and delay that by over 100 K.", "rev-vdW-DF2": {"outcomes": {"50 to 75 °C": "no growth of RhAl, with solid Al2O3 favoured", "100 °C": "self-limited growth, off the film's composition, with solid Al2O3 favoured", "125 to 650 °C": "self-limited growth, off the film's composition"}, "°C": [100, 150, 200, 250, 300, 350, 400], "Rh in a cycle": [1.7, 1.3, 4.0, 4.0, 4.0, 4.0, 4.0], "Al in a cycle": [0, 0.02, 0.73, 1.5, 1.5, 1.4, 1.6], "Rh from the precursor alone, with no sink for its carbon": [0.0053, 0.014, 0, 0, 0, 0, 0], "Rh from the precursor alone, if its residues can form solids, and its carbon graphite, with no barrier": [0.0053, 0.014, 0, 0, 0, 0, 0], "still_changing_in_the_last_cycle": "75 °C", "C left in broken ligands by its first dose": [0.045, 2.4, 19, 20, 20, 20, 20], "at_75_°C_where_the_cycles_give_no_growth": {"left_on_each_nm2": {"Cl*": 5.6, "RhCp(CO)*": 2.6, "H*": 0.44, "Rh(Cp)*": 0.21}, "most_limiting_step": "Rh(CO)* → Rh* + CO*, in the dose and purge of H2. Its barrier on the bare face is 0.42 eV. Made ten times faster both ways, it raises the growth a few cycles later from 0.035 to 0.16, the most of 7 tried that pile up no residue. Over the last 20 of 200 more cycles the mean growth is 0.15 with that haste, and 0.031 without. It makes a bare adatom, which real growth may not need."}}, "r²SCAN+rVV10": {"outcomes": {"50 to 75 °C": "no growth of RhAl, with solid Al2O3 favoured", "100 to 125 °C": "self-limited growth, off the film's composition, with solid Al2O3 favoured", "150 to 650 °C": "self-limited growth, off the film's composition"}, "°C": [100, 150, 200, 250, 300, 350, 400], "Rh in a cycle": [0.5, 2.4, 4.0, 4.1, 4.0, 4.0, 4.0], "Al in a cycle": [0, 0, 0.051, 0.65, 1.1, 1.6, 1.5], "Rh from the precursor alone, with no sink for its carbon": [0, 0.029, 0, 0, 0, 0, 0], "Rh from the precursor alone, if its residues can form solids, and its carbon graphite, with no barrier": [0, 0.029, 0, 0, 0, 0, 0], "still_changing_in_the_last_cycle": "75 °C", "C left in broken ligands by its first dose": [0.5, 2.1, 14, 20, 20, 20, 20], "at_75_°C_where_the_cycles_give_no_growth": {"left_on_each_nm2": {"Cl*": 5.3, "H*": 4.7, "RhCp(CO)*": 2.7, "AlCl3*": 0.2}, "most_limiting_step": "None was confirmed. Making Rh(CO)* → Rh* + CO* ten times faster both ways raises the growth a few cycles later from 0.012 to 0.027, the most of 5 tried that pile up no residue, but that gain fades. Over the last 20 of 200 more cycles the mean growth is 0.0032 with that haste, and 0.0021 without. No other step was followed so long."}}, "optB88-vdW": {"outcomes": {"50 °C": "no growth of RhAl, with solid Al2O3 favoured", "75 to 150 °C": "no growth of RhAl", "175 to 650 °C": "self-limited growth, off the film's composition"}, "°C": [100, 150, 200, 250, 300, 350, 400], "Rh in a cycle": [0, 0.05, 1.8, 4.0, 4.0, 4.0, 4.0], "Al in a cycle": [0, 0.006, 0.19, 1.2, 1.2, 1.4, 1.4], "Rh from the precursor alone, with no sink for its carbon": [0, 0.0097, 0.0089, 0, 0, 0, 0], "Rh from the precursor alone, if its residues can form solids, and its carbon graphite, with no barrier": [0, 0.0097, 0.0089, 0, 0, 0, 0], "C left in broken ligands by its first dose": [0.0078, 0.15, 2.9, 19, 20, 20, 20], "at_150_°C_where_the_cycles_give_no_growth": {"left_on_each_nm2": {"Cl*": 5.4, "Rh(Cp)*": 3.9, "Rh*": 0.065}, "most_limiting_step": "Rh(Cp)* → Rh(cyclo[CCHCHCHCH])* + H*, in the dose and purge of AlCl3. Its barrier on the bare face is 1.47 eV. Made ten times faster both ways, it raises the growth a few cycles later from 0.05 to 0.41, the most of 11 tried that pile up no residue. Over the last 20 of 200 more cycles the mean growth is 0.41 with that haste, and 0.05 without."}}, "RPBE": {"outcomes": {"50 to 200 °C": "no growth of RhAl", "225 °C": "self-limited growth", "250 °C": "self-limited growth, with solid C favoured", "275 to 300 °C": "self-limited growth", "325 to 350 °C": "self-limited growth, off the film's composition, with solid C favoured", "375 to 450 °C": "self-limited growth, off the film's composition", "475 to 550 °C": "self-limited growth, off the film's composition, with solid C favoured", "575 to 650 °C": "self-limited growth, off the film's composition"}, "°C": [100, 150, 200, 250, 300, 350, 400], "Rh in a cycle": [0, 0, 0.025, 0.77, 1.8, 2.6, 2.9], "Al in a cycle": [0, 0, 0.025, 0.76, 1.4, 1.1, 0.17], "Rh from the precursor alone, with no sink for its carbon": [0, 0, 0, 0.0091, 0, 0, 0], "Rh from the precursor alone, if its residues can form solids, and its carbon graphite, with no barrier": [0, 0, 0, 0.0091, 0, 0, 0.0072], "earlier_cycles_that_did_grow_where_the_last_doesn't,_if_ten_or_more": {"50 °C": 13, "75 °C": 22}, "C left in broken ligands by its first dose": [0.0066, 0.12, 0.48, 1.8, 11, 15, 15], "at_200_°C_where_the_cycles_give_no_growth": {"left_on_each_nm2": {"Rh(Cp)*": 2.8, "Cl*": 0.43}, "most_limiting_step": "Rh(Cp)* → Rh(cyclo[CCHCHCHCH])* + H*, in the dose and purge of AlCl3. Its barrier on the bare face is 1.65 eV. Made ten times faster both ways, it raises the growth a few cycles later from 0.025 to 0.18, the most of 11 tried that pile up no residue. Over the last 20 of 200 more cycles the mean growth is 0.21 with that haste, and 0.025 without."}}, "rev-vdW-DF2, if every adsorbate crowds every other": {"50 °C": "no growth of RhAl", "75 °C": "no growth of RhAl, with solid Al2O3 favoured", "100 to 125 °C": "no growth of RhAl", "150 to 650 °C": "self-limited growth, off the film's composition"}, "rev-vdW-DF2, if a metal atom can join or leave the film with one halogen, as at a kink": {"50 to 75 °C": "no growth of RhAl, with solid Al2O3 favoured", "100 °C": "self-limited growth, off the film's composition, with solid Al2O3 favoured", "125 to 650 °C": "self-limited growth, off the film's composition"}}, "one_simulated_cycle": {"about": "Cycle 48 of rev-vdW-DF2's simulation at 250 °C, on each nm². Only the largest amounts are given.", "doses": [{"dose": "RhCp(CO)2", "gases_given_off_less_taken_up": {"CO(g)": 8.0, "RhCp(CO)2(g)": -4.0, "H2(g)": 4.0, "CpH(g)": 0.0074}, "left_after_its_purge": {"cyclo[CCCHCHCH]*": 4.0, "Cl*": 3.1, "Rh*": 0.16}, "change_in_solids": {"Rh(s)": 4.0}}, {"dose": "AlCl3", "gases_given_off_less_taken_up": {"[AlCl3]2(g)": -0.53, "AlCl3(g)": -0.48}, "left_after_its_purge": {"Cl*": 7.7, "cyclo[CCCHCHCH]*": 4.0, "Rh*": 0.16}, "change_in_solids": {"RhAl(s)": 1.5, "Rh(s)": -1.5}}, {"dose": "H2", "gases_given_off_less_taken_up": {"H2(g)": -8.4, "HCl(g)": 4.6, "CpH(g)": 3.8, "cyclo[CH2CH2CH2CHCH](g)": 0.17}, "left_after_its_purge": {"Cl*": 3.1, "Rh*": 0.16}, "change_in_solids": {}}]}, "simulated_window_up_to_400_°C": {"rev-vdW-DF2": "none", "r²SCAN+rVV10": "none", "optB88-vdW": "none", "RPBE": "225 and 275 to 300 °C", "agreement": "The functionals disagree on whether there is one.", "rev-vdW-DF2, if every adsorbate crowds every other": "none", "rev-vdW-DF2, if a metal atom can join or leave the film with one halogen, as at a kink": "none", "what the precursor's own deposition leaves of each window if its carbon can also become graphite with no barrier": {"RPBE": "225 and 275 to 300 °C"}, "self-limited growth, without the window's other conditions": {"rev-vdW-DF2": "100 to 400 °C", "r²SCAN+rVV10": "100 to 400 °C", "optB88-vdW": "175 to 400 °C", "RPBE": "225 to 400 °C"}}}